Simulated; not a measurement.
{"formula": "PtAu2Zn2", "space_group": "Cmmm", "property": "relaxed structure and formation energy", "method": {"name": "r²SCAN", "program": "dft", "known_error": "On alloys and other crystals with few anions or none in our tests, it missed measured formation enthalpies by 0.05 eV per atom and volumes by 1.5% on average. Its competing phases and elements may have used any of our builds. Put on one zero, their energies agreed within 0.13 meV per atom in nine of ten, but about one magnetic run in fifty ended in another state."}, "notes": ["A learned potential took the relaxation's first steps, and DFT finished it. No distortion of lower symmetry was looked for, except any that an order of spins or orbitals brings, so the crystal may be unstable against one.", "The values with spin–orbit coupling rest on a further run, with no atom moved. All the others leave it out.", "The hull is built from a list of measured and predicted phases of these elements, in the same method. Most of those were relaxed by a learned potential and then loosely by DFT, which in a few left the potential's cell as it was.", "In our tests the cohesive energies of 22 transition metals missed by 0.4 eV per atom on average, and a compound carries its elements' errors in proportion.", "The states at the Fermi level are averaged over about 0.1 eV.", "The formation energy is relative to fcc Pt, fcc Au and hcp Zn.", "Our list of phases has no other structure of this formula, so none was compared."], "values": {"formation_energy_eV_per_atom": -0.337, "energy_above_hull_meV_per_atom": 22, "cohesive_energy_eV_per_atom": 3.43, "band_gap_eV": 0.0, "states_at_fermi_level_per_eV_per_atom": 0.21, "unenhanced_sommerfeld_coefficient_mJ_per_K2_per_mol_of_atoms": 0.49, "density_g_per_cm3": 15.09, "volume_Å3_per_atom": 15.84, "magnetic_order": "none", "formation_energy_with_spin_orbit_eV_per_atom": -0.328, "band_gap_with_spin_orbit_eV": 0.0, "states_at_fermi_level_with_spin_orbit_per_eV_per_atom": 0.22, "dimensions_of_bonding": 3, "is_polar": false, "nearest_neighbours_Å": {"Pt–Zn": 2.66, "Au–Zn": 2.7}, "neighbours": {"Pt": "8 Zn at 2.66 Å, 2 Pt at 2.84 Å and 2 Au at 2.88 Å [cuboctahedron]", "Au": "4 Zn at 2.70 Å, 4 Au (2 at 2.78 and 2 at 2.84 Å) and 1 Pt at 2.88 Å", "Zn": "4 Pt at 2.66 Å, 4 Au at 2.70 Å and 3 Zn (1 at 2.81 and 2 at 2.84 Å)"}, "lowest_mixture_of_other_formulas": [{"formula": "Au5Zn3", "space_group": "Ibam", "share_of_atoms": 0.4, "formation_energy_eV_per_atom": -0.192, "structure_is_from": "the Materials Project"}, {"formula": "PtZn", "space_group": "P4/mmm", "share_of_atoms": 0.4, "formation_energy_eV_per_atom": -0.632, "structure_is_from": "the Materials Project"}, {"formula": "Au3Zn", "space_group": "Cmce", "share_of_atoms": 0.2, "formation_energy_eV_per_atom": -0.149, "structure_is_from": "the Materials Project"}], "energy_above_that_mixture_meV_per_atom": 22}, "structure": {"cell": {"a": 3.528, "b": 15.833, "c": 2.836}, "sites": [["Pt", "2a", 0, 0, 0], ["Au", "4i", 0, 0.1822, 0], ["Zn", "4j", 0, 0.4112, 0.5]], "relaxed_in": "r²SCAN", "before_relaxation": {"source": "a calculated one from the Alexandria database", "space_group": "Cmmm", "cell": {"a": 3.573, "b": 16.014, "c": 2.867}, "sites": [["Pt", "2a", 0, 0, 0], ["Au", "4i", 0, 0.1823, 0], ["Zn", "4j", 0, 0.4113, 0.5]]}}, "notes_on_the_results": {"notes": ["No lower state came from starting with parallel spins."]}, "run_times": {"relaxation_and_ground_state": ["The learned potential PET-MAD, first guess at the structure, which DFT may not use (5 atoms): 20 s on 4 vCPUs (AMD EPYC).", "r²SCAN single point, 5 runs (5 atoms): from 6 s (120 k-points, spin-polarised) to 14 s (1,152 k-points) on 4 vCPUs (AMD EPYC), summing to 46 s.", "r²SCAN relaxation (5 atoms, 528 k-points, 6 steps): 13 s on 4 vCPUs (AMD EPYC).", "r²SCAN relaxation (5 atoms, 1,152 k-points, 5 steps): 7 s on 16 vCPUs (AMD EPYC).", "r²SCAN single point with band energies (5 atoms, 576 k-points, bands at 484 k-points): 25 s on 4 vCPUs (AMD EPYC).", "r²SCAN single point with density of states (5 atoms, 270 k-points, 2,160-point k-mesh for the density of states): 12 s on 4 vCPUs (AMD EPYC).", "r²SCAN+SOC single point with density of states (5 atoms, 270 k-points, 2,160-point k-mesh for the density of states): 19 s on 16 vCPUs (AMD EPYC).", "Together these used 15 vCPU-minutes."]}}